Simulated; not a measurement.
{"step": "Al(dmap)Cl2* → Al(dmap)Cl* + Cl*", "abbreviations": {"dmap": "1-dimethylamino-2-propoxide, C5H12NO"}, "face": "Ni₂Al₃(10-11)", "about": "Part of a network of reactions for the thermal atomic layer deposition of Ni2Al3 on itself. The slab was cut from the crystal at rev-vdW-DF2's lattice (a = 4.023, c = 4.895 Å), and is 8.5 Å thick, with its lowest 56% of atoms held and Al outermost. In rev-vdW-DF2 it had the lowest surface energy of 27 endings of 9 low-index faces that aren't polar, each in its smallest cell, at chemical potentials midway between those of the film's equilibria with its two neighbouring solids. In rev-vdW-DF2's tests of this slab with Cl, CO and an adatom, a finer k-mesh than the energies' moved an energy of adsorption by up to 0.01 eV (0.9%), a wider cell (where the site was the same) by 0.01 eV (0.9%), and more held layers by 0.04 eV (2.9%), where the percentages are of those energies' mean size.", "method": "Plane-wave PAW DFT in our DFT code. rev-vdW-DF2 made the structures and vibrations, from starts that learned potentials proposed, and r²SCAN+rVV10, optB88-vdW and RPBE are single points on those structures. optB88-vdW is close kin to rev-vdW-DF2, so their agreement shows little, and RPBE has no dispersion, so it binds large fragments too weakly. A star marks what is adsorbed. Each fragment is alone in its cell on a clean face, where a film that grows is crowded and rough. Energies are electronic, with no zero-point energy unless they say so. The slab is Al96Ni48, with its lowest 80 atoms held, in a cell of 1.93 nm² by 27.5 Å, with a dipole correction. Its k-mesh is 2×2 shifted for structures and 3×3 for energies, which are extrapolated from a Gaussian smearing of 0.2 eV. Each energy had a search for lower electronic states. rev-vdW-DF2's also tested for a magnet, and the other methods have spin only where it found one. Wavenumbers are with the slab held still, so by the reduced mass the stretch of a bond to one of its atoms is too low, by up to about half where that atom is much the lighter. Reactants and products are each at their lowest found, and apart, from runs that aren't among those timed here. Free molecules and solids were relaxed in rev-vdW-DF2 too, in cells and meshes of their own, and each method has one cutoff for them and the slab. Atoms count as bonded within 1.22 times the sum of their covalent radii plus 0.1 Å, and hollows of different stacking aren't told apart.", "search": "The learned potential PET-MAD began 18 scans and 40 guesses with the bonds half made, and refined the lowest, which it also tried at 24 other places. Another learned potential climbed from 32 copies of the lowest tops. DFT tried 4 of the lowest paths, and a lower one may exist. Moves between sites and conformers are taken to be faster than the step. One calculator jumped between all these structures, which is the likely cause of any warning on its trajectory's energy.", "known_errors": ["Against 15 barriers of small molecules on Ru, Rh, Ir and NiAl, derived from measurements (three are those of functionals that match molecular beams, one of them RPBE), the mean absolute error was 0.41 eV (46% of the mean size) in rev-vdW-DF2, 0.50 (55%) in r²SCAN+rVV10, 0.35 (39%) in optB88-vdW and 0.16 (18%) in RPBE. On average rev-vdW-DF2 put the 7 from the gas 0.56 eV (77%) too low, the 5 splittings on the surface 0.29 eV (31%) too low and the 3 recombinations 0.28 eV (22%) too high. In rev-vdW-DF2, 29 differences between them of over 0.2 eV (0.87 on average) were 58% off, and 86% had the right sign. So rev-vdW-DF2 missed our pass mark (0.2 eV and 25%, with differences under 50% off and 85% right in sign). RPBE met it. Trends between faces are barely tested. No measured case had a halogen, a precursor or a large ligand, or was on Mo or a silicide.", "In all 26 whole reactions that were checked against tabulated enthalpies (of metal halides, carbonyls and RuO₄), all four methods put the way from the gaseous precursor to the film too far uphill, by a mean 1.6 to 1.9 eV a molecule (47% to 57% of the mean size). Their spread doesn't show this error, and how it's shared among the steps is unknown.", "A random 162 steps were searched again on PET-MAD alone, about three times as hard and from another seed. In rev-vdW-DF2 its top was over 0.1 eV lower (about 14% of a typical barrier) in 24, and that much higher in 11. Only 10 of the lower ones were converged saddles that lead to the products, and those were at most 0.5 eV lower.", "As a test of the program alone, VASP made r²SCAN+rVV10 single points on the same structures for 1099 steps of smaller fragments without spin. Its barriers differed from our DFT code's by a mean 0.004 eV (0.6% of their mean size), and by at most 0.03."], "outcome": "The top is a saddle that was converged on DFT's forces, with a negative curvature along its mode. DFT relaxations from its two sides gave the structures before and after it. Those could stop at 0.05 eV/Å, so either may be a shelf and no true minimum.", "top_above_the_reactants_eV": {"rev-vdW-DF2": 0.05, "r²SCAN+rVV10": 0.07, "optB88-vdW": 0.07, "RPBE": 0.08, "range": "0.03 eV, of values near zero (0.02 eV without RPBE)"}, "top_above_the_free_molecule_eV": {"rev-vdW-DF2": -2.05, "r²SCAN+rVV10": -2.12, "optB88-vdW": -2.12, "RPBE": -0.64, "range": "1.48 eV, 85% of their mean size (0.07 eV without RPBE)", "signs": "agree"}, "reaction_energy_eV": {"rev-vdW-DF2": -0.39, "r²SCAN+rVV10": -0.35, "optB88-vdW": -0.4, "RPBE": -0.52, "range": "0.17 eV, 41% of their mean size (0.05 eV without RPBE)", "signs": "agree"}, "rates": {"about": "By transition-state theory, at kT/h over the highest in free energy of the top and the two sides, with no tunnelling, diffusion or count of equivalent paths. Where two fragments meet, a constant is per site, and is to be multiplied by both coverages. The adsorbate's atoms vibrate harmonically on a rigid slab, with imaginary modes and those under 50 cm⁻¹ raised to that, which understates the entropy of what is loosely bound.", "°C": [200, 300, 400], "forward": {"rev-vdW-DF2_zero_point_change_to_the_top_eV": -0.02, "rev-vdW-DF2_prefactor_over_the_top_at_300_°C_per_s": "3.0e+12", "log10_rate_constant_per_s": {"rev-vdW-DF2": [12.1, 12.2, 12.2], "r²SCAN+rVV10": [11.8, 12.0, 12.1], "optB88-vdW": [11.8, 12.0, 12.1], "RPBE": [11.8, 11.9, 12.0], "range": [0.3, 0.3, 0.2], "range_without_RPBE": [0.3, 0.2, 0.1]}}, "backward": {"rev-vdW-DF2_zero_point_change_to_the_top_eV": 0.0, "rev-vdW-DF2_prefactor_over_the_top_at_300_°C_per_s": "1.7e+12", "log10_rate_constant_per_s": {"rev-vdW-DF2": [7.6, 8.4, 9.0], "r²SCAN+rVV10": [7.8, 8.6, 9.1], "optB88-vdW": [7.2, 8.1, 8.7], "RPBE": [5.9, 7.0, 7.8], "range": [1.9, 1.6, 1.3], "range_without_RPBE": [0.6, 0.5, 0.4]}}, "from_the_gas": {"about": "Of an ideal gas that is trapped at every collision, and then either leaves or takes this step, on 15 sites a nm².", "collisions_per_site_and_s_at_10_Pa": [5700.0, 5200.0, 4800.0], "log10_chance_per_collision": {"rev-vdW-DF2": [0.0, 0.0, 0.0], "r²SCAN+rVV10": [0.0, 0.0, 0.0], "optB88-vdW": [0.0, 0.0, 0.0], "RPBE": [-0.1, -0.5, -1.1], "range": [0.1, 0.5, 1.1], "range_without_RPBE": [0.0, 0.0, 0.0]}}}, "in_rev-vdW-DF2": {"apart": {"Al(dmap)Cl2*": "Al to 2 Al; O to 1 Al; Cl to 1 Al", "Al(dmap)Cl*": "Al to 2 Al; O to 1 Al", "Cl*": "Cl to 2 Al"}, "along_the_path": {"before": {"eV_against_the_top_on_the_structures_mesh": -0.02, "parting_Al1–Cl22_Å": 2.57, "bonded": "Al to 4 Al; O to 1 Al; Cl to 1 Al"}, "top": {"eV_against_the_top_on_the_structures_mesh": 0.0, "parting_Al1–Cl22_Å": 2.86, "bonded": "Al to 4 Al; O to 1 Al; Cl to 1 Al"}, "after": {"eV_against_the_top_on_the_structures_mesh": -0.26, "parting_Al1–Cl22_Å": 3.74, "bonded": "Al to 3 Al; O to 1 Al; Cl to 1 Al"}}, "at_the_top": {"bonds_to_the_slab_Å": {"Al1–Al(s)": [2.69, 2.87, 2.88, 3.06], "O8–Al(s)": [1.88], "Cl22–Al(s)": [2.37]}, "own_bonds_Å": {"C2–C6": 1.52, "Al1–O8": 1.89, "C6–O8": 1.45, "C6–C9": 1.53, "Al1–N12": 2.08, "C9–N12": 1.49, "N12–C13": 1.49, "N12–C17": 1.49, "Al1–Cl21": 2.22}, "bader_charge_e": -1.3, "bader_charges_e": {"Al1": 1.37, "C2": 0.01, "C6": 0.47, "O8": -1.45, "C9": 0.28, "N12": -1.12, "C13": 0.29, "C17": 0.28, "Cl21": -0.82, "Cl22": -0.85}, "work_function_eV": {"clean": 3.88, "with_it": 3.2}, "largest_move_of_a_slab_atom_Å": 0.41, "wavenumbers_cm-1": "34i 46 51 65 79 86 101 109 140 156 173 196 211 221 233 257 262 297 299 355 383 403 422 482 498 508 594 819 844 906 917 977 999 1043 1068 1082 1110 1166 1171 1223 1264 1293 1316 1353 1361 1390 1411 1423 1425 1425 1436 1441 1448 1456 2861 2919 2927 2930 2936 2999 3000 3007 3015 3027 3036 3061", "structure_Å": "Al1 0.00 0.00 2.16; C2 -2.90 2.55 3.49; H3 -3.60 2.50 4.34; H4 -2.05 3.20 3.77; H5 -3.43 3.01 2.64; C6 -2.40 1.17 3.13; H7 -3.25 0.54 2.80; O8 -1.44 1.22 2.05; C9 -1.69 0.52 4.32; H10 -0.96 1.24 4.73; H11 -2.41 0.25 5.11; N12 -0.91 -0.68 3.90; C13 0.03 -1.08 4.98; H14 0.58 -1.97 4.66; H15 0.74 -0.26 5.16; H16 -0.53 -1.31 5.90; C17 -1.83 -1.82 3.63; H18 -2.38 -2.09 4.55; H19 -1.24 -2.68 3.27; H20 -2.54 -1.56 2.83; Cl21 1.46 1.39 3.10; Cl22 2.15 -1.88 2.25; Al(s) -0.88 -1.41 0.04; Al(s) 1.20 1.73 -0.06; Al(s) -1.58 1.38 0.19; Al(s) 1.80 -0.93 0.12"}}, "notes": ["Whatever has over nine atoms other than H is in a wider cell than the rest. Each energy is taken against its own cell's clean slab.", "No barrier was sought between the gas and its adsorbed state."], "run_times": ["a search for a fragment's poses with the learned potential PET-MAD (166 atoms): 1,418 s on 16 vCPUs (AMD EPYC).", "a search for a step's saddles with the learned potential PET-MAD (166 atoms): 1,437 s on 16 vCPUs (AMD EPYC).", "rev-vdW-DF2 search for a saddle and its ends in our DFT code, with the learned potential PET-MAD choosing the steps, 2 runs (166 atoms): 1,213 to 1,579 s each on 16 vCPUs (AMD EPYC, Intel Xeon).", "rev-vdW-DF2 relaxation of a slab in our DFT code (144 atoms): 128 s on 16 vCPUs (Intel Xeon).", "rev-vdW-DF2 single point on a slab in our DFT code, with a search for lower electronic states, 2 runs (144 atoms): 99 to 707 s each on 16 vCPUs (AMD EPYC, Intel Xeon).", "r²SCAN+rVV10 single point on a slab in our DFT code, with a search for lower electronic states, 2 runs (144 to 166 atoms): 380 to 415 s each on 16 vCPUs (Intel Xeon).", "optB88-vdW single point on a slab in our DFT code, with a search for lower electronic states, 2 runs (144 to 166 atoms): 102 to 275 s each on 16 vCPUs (AMD EPYC).", "RPBE single point on a slab in our DFT code, with a search for lower electronic states, 2 runs (144 to 166 atoms): 76 to 139 s each on 16 vCPUs (AMD EPYC).", "searches for saddles and their ends with a learned potential, and not DFT (166 atoms): 18 s on one shared H100.", "a run of our DFT code that needed more memory (166 atoms): 1,205 s on 16 vCPUs (Intel Xeon).", "rev-vdW-DF2 single point on a slab in our DFT code, with a search for lower electronic states (166 atoms): 280 s on 32 vCPUs (AMD EPYC).", "rev-vdW-DF2 force constants of an adsorbate by finite differences in our DFT code, 4 runs (166 atoms): 939 to 5,645 s each on 16 vCPUs (AMD EPYC, Intel Xeon)."]}